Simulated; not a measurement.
{"formula": "BaB2S4", "space_group": "Cc", "property": "surface energy and band edges", "of": {"face": "(1 1 1)", "terminations": ["S, with S at 0.25 Å and BS at 0.39 Å beneath it as cut", "S, with BS at 0.39 Å beneath it as cut"]}, "method": {"name": "r²SCAN on a slab", "program": "dft"}, "notes": ["The slab's two sides differ, so its energy and stress are their means, and any pair of numbers is in the order of the terminations.", "The slab is bare and stoichiometric. A learned potential (PET-OMat) chose its cut.", "The remaining notes are on the crystal's structure and ground state.", "The gap in r²SCAN is typically 20 to 30% too narrow, by our tests."], "caution": "Some of these results are doubtful; see the notes after them.", "values": {"mean_surface_energy_J_per_m2": null, "ionisation_energy_eV": null, "electron_affinity_eV": null}, "structure": {"cell": {"a": 6.744, "b": 15.818, "c": 6.059, "beta": 110.32}, "sites": [["Ba", "4a", 0, 0.1539, 0], ["B", "4a", 0.0714, 0.481, 0.9009], ["B", "4a", 0.312, 0.1331, 0.5866], ["S", "4a", 0.1202, 0.2154, 0.5373], ["S", "4a", 0.2484, 0.4875, 0.7144], ["S", "4a", 0.3165, 0.0497, 0.7935], ["S", "4a", 0.4771, 0.1351, 0.4037]], "relaxed_in": "r²SCAN", "starting_structure": "a measured one from the Crystallography Open Database", "slab": {"atoms": 70, "thickness_A": 17.8, "surface_cell": {"a": 8.6, "b": 10.52, "gamma": 70.7}}}, "ground_state": {"method": "r²SCAN", "program": "dft", "energy_above_hull_meV_per_atom": 0, "magnetic_order": "none"}, "notes_on_the_results": {"notes": ["As cut, the slab has an electric field inside, from a polar cut or from charge that passes between its sides, and it wasn't relaxed. Another termination of this face needn't have one. Such a field tilts a slab's levels, and makes its energy depend on its thickness. So its figures are unreliable, and none is given as a value.", "The cut breaks 5.9 Ba–S (3.22 to 3.31 Å) and 2.3 B–S (1.93 to 1.95 Å) bonds per nm², besides 3.5 Ba–S (3.93 to 4.09 Å) contacts, for the two new faces together."], "on_the_method": {"known_error": "None applies, since it gives no value."}}, "run_times": {"this_property": ["The learned potential PET-OMat, first guess at the structure, which DFT may not use (14 atoms): 9 s on 4 vCPUs (AMD EPYC).", "The learned potential PET-OMat, screening and relaxations of candidate slabs, 4 runs (at most 128 atoms): from 96 s (1 face) to 4.3 min (14 faces) on 16 vCPUs, summing to 10 min.", "r²SCAN relaxation in a fixed cell, 2 runs (9 k-points, cell with vacuum, 5 steps): 20 s (28 atoms) and 44 s (42 atoms) on 16 vCPUs (AMD EPYC).", "r²SCAN single point, 6 runs: from 18 s (14 atoms, 42 k-points) to 53 s (28 atoms, 12 k-points, cell with vacuum) on 4 vCPUs (AMD EPYC), summing to 2.7 min.", "r²SCAN single point, 10 runs: from 24 s (42 atoms, 12 k-points, cell with vacuum) to 4.2 min (84 atoms, 36 k-points, cell with vacuum) on 16 vCPUs (AMD EPYC), summing to 17 min.", "r²SCAN single point with band energies (42 atoms, 12 k-points, bands at 20 k-points, cell with vacuum): 56 s on 16 vCPUs (AMD EPYC).", "r²SCAN single point with band energies, 2 runs (14 atoms, bands at 1 k-point): 12 s (20 k-points) and 14 s (24 k-points) on 4 vCPUs (AMD EPYC).", "HSE06 single point with band energies (14 atoms, 20 k-points, bands at 3 k-points): 25 s on 16 vCPUs (AMD EPYC).", "HSE06 single point (28 atoms, 4 k-points, cell with vacuum): 2.9 min on 16 vCPUs (AMD EPYC).", "Together these used 9.1 vCPU-hours.", "These runs were for 5 cuts of its faces together."]}}